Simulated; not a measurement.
{"molecule": "PdCp(NH2)", "what": "How amido(cyclopentadienyl)palladium ionises, takes up an electron and breaks into ions, in the gas", "formula": "C5H7NPd", "ligands": {"Cp": "cyclopentadienyl", "NH2": "amido"}, "about": "Each species is calculated as one molecule in vacuum, in its lowest form found. Molecules are chosen to fill series, and some have never been made.", "series": ["The ions of MCp(NH2), in the gas", "The ions of Pd(NH2)X, in the gas", "The ions of PdCpX, in the gas", "Ions by the loss of Cp from MCp(NH2), in the gas", "Ions by the loss of X from Pd(NH2)X, in the gas", "Ions by the loss of Cp from PdCpX, in the gas", "Ions by the loss of NH2 from MCp(NH2), in the gas", "Ions by the loss of NH2 from Pd(NH2)X, in the gas", "Ions by the loss of X from PdCpX, in the gas"], "method": {"program": "PySCF 2.15.1, with density fitting. Our own code converges most of its orbitals, by direct minimisation, moves the atoms, and does some of its sums in a faster order.", "structures": "Relaxed in ωB97X-D3(BJ) and def2-TZVP (def2-SVP on C and H past 12 atoms), with core potentials beyond Kr, and with diffuse s and p functions for an anion. Differences of its forces gave the harmonic vibrations. Hirshfeld's charges and spins rest on spherical, spin-restricted Hartree–Fock atoms in their ground configurations, with fractional fillings.", "search": "A neutral's shapes, conformers and spins were searched with the learned potential OrbMol-v2, and then with DFT. Each ion was relaxed in its likely spins, first in def2-SVP, from the neutral's structure, from forms that the potential proposed and, with up to 8 atoms, from stretched and bent ones. It's the lowest form that any start reached, even if its bonds changed. Other isomers weren't searched for, and may lie lower.", "energies": "Differences of single points on those structures, with all electrons and scalar relativity (X2C), in x2c-TZVPPall with diffuse s, p and d functions (on H, x2c-TZVPall with a diffuse s). Each electronic state is the lowest found in ωB97X-D3(BJ), and the other methods start from it. Open shells are unrestricted, and so is a singlet where that was found to lower it. The main method is ωB97M-V, whose VV10 term is added after convergence, and B2GP-PLYP is a double hybrid. Each species has the spin that is lowest in ωB97M-V, unless all three other functionals put another lower. PBE0, and r²SCAN more so, tend to spread a hole or an extra electron too widely, which makes such ions too stable. An anion counts only if it holds its electron, in ωB97M-V and at its own structure, since the energy of one that doesn't depends on the basis.", "CCSD(T)": "On BHandHLYP's determinant of the same state, in x2c-QZVPPall with diffuse s to f functions (on H, x2c-TZVPPall with diffuse s and p). The empty orbitals are cut to the natural ones with fillings over about 10⁻⁴, and MP2 adds the rest. The valence is correlated, with the outer core of groups 1 to 12 and the filled d shell of groups 13 and 14. It isn't extrapolated to a complete basis.", "shared_terms": "Every method's value includes the same spin–orbit shift, from two-component X2C with Boettger's screening, in a split-valence basis, with 30% exact and 70% non-collinear Slater exchange, whose spin part is scaled where a transition metal's spin would otherwise change. In tests that scaling itself lowered a state by up to 0.14 eV (2% of an ionisation energy), and which states had it isn't recorded. The shift can also miss much of a degenerate level's lowering, which matters most in small radicals of heavy metals. Adiabatic values and thresholds are for 0 K, with the same unscaled zero-point energies. Vertical ones have none. An affinity is positive where the anion lies below the neutral.", "neutrals_whose_search_was_refined_in_PBE0-D3(BJ)_in_dft": ["PdCp(NH2)", "Cp", "PdCp", "NH2"]}, "checks_against_measurements": ["On 24 measured vertical ionisation energies of transition metals' compounds (d⁰ and d¹⁰ halides and oxides, metallocenes and two carbonyls), ωB97M-V is off by a mean of 0.22 eV (2.3%), which passes the limit of 5% that was set beforehand, as do its trends. It had no case like this one, so this counts as unchecked.", "On 23 measured adiabatic ionisation energies of transition metals' compounds (small oxides, carbonyls, Cp compounds and three monofluorides), ωB97M-V is off by a mean of 0.22 eV (2.9%), which passes the limit of 5% that was set beforehand, as do its trends. It had no case like this one, so this counts as unchecked.", "On 36 measured adiabatic electron affinities of transition metals' compounds (mostly oxides and carbonyls, with only two halides), ωB97M-V is off by a mean of 0.20 eV (9.8%), which passes the limit of 12% that was set beforehand, as do its trends. It had no case like this one, so this counts as unchecked.", "On 14 measured vertical detachment energies (two thirds of them of metal halides' closed-shell anions), ωB97M-V is off by a mean of 0.13 eV (2.7%), but that is too few to judge. It gave no value for 1 more. Its mean signed error is -2.0%, and its largest is 0.22 eV. Its differences between related molecules are 17% off, and 5 of the 5 that are clearly not zero have the right sign. The other methods' mean errors are PBE0-D3(BJ) 11.1% on 14, r²SCAN-D4 15.0% on 14, B2GP-PLYP-D3(BJ) 5.4% on 14, CCSD(T) 1.2% on 14.", "On 16 measured thresholds of dissociative ionisation (of halomethanes, three hydrides and three carbonyls), ωB97M-V is off by a mean of 0.25 eV (2.1%), which passes the limit of 3% that was set beforehand, as do its trends. It had no case like this one, so this counts as unchecked.", "Vertical affinities and the other thresholds have no check of their own."], "check_of_the_search": "120 of these molecules, of up to 25 atoms, were drawn at random and calculated again from other starts, with twice the search. Of 63 main-group ones, 59 kept their ionisation energies and adiabatic affinity within 0.05 eV (about 0.5% of an ionisation energy), and in 1 a value changed by over 0.2 eV or only one search found the ion. Of 57 with a transition metal, 54 kept their ionisation energies and adiabatic affinity within 0.05 eV (about 0.5% of an ionisation energy), and in none a value changed by over 0.2 eV or only one search found the ion.", "check_in_a_second_code": "Psi4 1.11 repeated ωB97M-V's single points for 56 small molecules drawn at random, from its own first guess and with no search for the electronic state. Of 99 adiabatic ionisation energies and affinities, 88 agree within 0.02 eV (about 0.2% of an ionisation energy, or 1% of an affinity), and 9 differ by over 0.1 eV. In 8 of those Psi4's total energies are the higher, as they would be if it stopped in a higher state. The median difference is 0.3 meV. ", "doubts": ["Some of these results are doubtful; see the notes after them."], "ionisation": {"vertical_ionisation_energy": {"eV": {"ωB97M-V": 7.58, "PBE0-D3(BJ)": 7.36, "r²SCAN-D4": 7.2, "B2GP-PLYP-D3(BJ)": 7.34, "CCSD(T)": 7.6}, "agreement": "They agree on its sign, and span 0.40 eV (5% of ωB97M-V's).", "of_which_eV": {"spin–orbit": -0.01}}, "adiabatic_ionisation_energy": {"eV": {"ωB97M-V": 7.14, "PBE0-D3(BJ)": 6.99, "r²SCAN-D4": 6.93, "B2GP-PLYP-D3(BJ)": 7.23, "CCSD(T)": 7.2}, "agreement": "They agree on its sign, and span 0.30 eV (4% of ωB97M-V's).", "of_which_eV": {"zero-point": -0.02, "spin–orbit": 0.0}}, "the_ion's_relaxation_from_the_neutral's_structure_in_ωB97M-V_eV": -0.43, "the_orbital_that_is_emptied_in_ωB97M-V": {"percent_on": {"C 2p": 57, "Pd 4d": 37}, "rms_radius_Å": 1.9, "without_that_electron_it_is_a": "doublet"}}, "attachment": {"vertical_electron_affinity": {"eV": {"ωB97M-V": 0.97, "PBE0-D3(BJ)": 0.9, "r²SCAN-D4": 0.86, "B2GP-PLYP-D3(BJ)": 0.85, "CCSD(T)": 0.91}, "agreement": "They agree on its sign, and span 0.12 eV (12% of ωB97M-V's).", "of_which_eV": {"spin–orbit": -0.01}}, "adiabatic_electron_affinity": {"the_ion_is": "rearranged", "eV": {"ωB97M-V": 1.65, "PBE0-D3(BJ)": 1.57, "r²SCAN-D4": 1.53, "B2GP-PLYP-D3(BJ)": 1.43, "CCSD(T)": 1.49}, "agreement": "They agree on its sign, and span 0.22 eV (13% of ωB97M-V's).", "of_which_eV": {"zero-point": 0.11, "spin–orbit": 0.0}}, "anion's_vertical_detachment_energy": {"the_ion_is": "rearranged", "eV": {"ωB97M-V": 2.27, "PBE0-D3(BJ)": 2.03, "r²SCAN-D4": 1.9, "B2GP-PLYP-D3(BJ)": 2.26, "CCSD(T)": 2.24}, "agreement": "They agree on its sign, and span 0.37 eV (16% of ωB97M-V's)."}, "the_ion's_relaxation_from_the_neutral's_structure_in_ωB97M-V_eV": -0.56, "the_extra_electron's_orbital_in_the_relaxed_anion_in_ωB97M-V": {"percent_on": {"C 2p": 54, "Pd 4d": 33, "N 2p": 11}, "rms_radius_Å": 2.1, "note": "One of the two states is a broken-symmetry singlet, which can make this orbital too local.", "without_that_electron_it_is_a": "singlet"}, "notes": ["PdCp(NH2)⁻ has 1 stretched or broken Pd–C bond (3.04 Å).", "A spectrum is unlikely to show the adiabatic value, since that form is so unlike the neutral, and a barrier may lie between them."]}, "breaking": {"a_threshold_is": "The least energy that an electron has to bring, for two parts at rest in their lowest forms. An ion can appear later than that, since no barrier or rate of breaking is calculated, and attachment happens only at the molecule's resonances, which aren't calculated either. A negative threshold means that the step gives out energy. To break a bond into neutrals or an ion pair, an electron usually has to excite the molecule first, which can take several eV more than the energy given. Only the breaks that are listed were calculated, and another, such as one within a ligand or the loss of H2 or HX, may need less.", "breaks": [{"parts": [{"species": "Pd(NH2)", "name": "amidopalladium", "spins": {"Pd(NH2)": "doublet", "Pd(NH2)⁺": "triplet", "Pd(NH2)⁻": "singlet"}, "in_ωB97M-V_eV": {"adiabatic ionisation energy": 7.75, "adiabatic electron affinity": 1.01}}, {"species": "Cp", "name": "cyclopentadienyl radical", "spins": {"Cp": "doublet", "Cp⁺": "triplet", "Cp⁻": "singlet"}, "in_ωB97M-V_eV": {"adiabatic ionisation energy": 8.32, "adiabatic electron affinity": 1.78}}], "thresholds": [{"bond dissociation energy at 0 K": "PdCp(NH2) → Pd(NH2) + Cp", "eV": {"ωB97M-V": 2.1, "PBE0-D3(BJ)": 2.22, "r²SCAN-D4": 2.43, "B2GP-PLYP-D3(BJ)": 2.61, "CCSD(T)": 2.61}, "agreement": "They agree on its sign, and span 0.51 eV (24% of ωB97M-V's).", "of_which_eV": {"zero-point": -0.19, "spin–orbit": -0.01}}, {"dissociative ionisation": "e⁻ + PdCp(NH2) → Pd(NH2)⁺ + Cp + 2 e⁻", "eV": {"ωB97M-V": 9.85, "PBE0-D3(BJ)": 9.95, "r²SCAN-D4": 10.24, "B2GP-PLYP-D3(BJ)": 10.41, "CCSD(T)": 10.45}, "agreement": "They agree on its sign, and span 0.60 eV (6% of ωB97M-V's).", "of_which_eV": {"zero-point": -0.2, "spin–orbit": -0.01}, "dissociation_energy_of_PdCp(NH2)⁺_into_these_in_ωB97M-V_eV": 2.71}, {"dissociative ionisation": "e⁻ + PdCp(NH2) → Pd(NH2) + Cp⁺ + 2 e⁻", "eV": {"ωB97M-V": 10.42, "PBE0-D3(BJ)": 10.46, "r²SCAN-D4": 10.63, "B2GP-PLYP-D3(BJ)": 10.79, "CCSD(T)": 11.0}, "agreement": "They agree on its sign, and span 0.58 eV (6% of ωB97M-V's).", "of_which_eV": {"zero-point": -0.11, "spin–orbit": -0.01}, "dissociation_energy_of_PdCp(NH2)⁺_into_these_in_ωB97M-V_eV": 3.28}, {"dissociative attachment": "e⁻ + PdCp(NH2) → Pd(NH2)⁻ + Cp", "eV": {"ωB97M-V": 1.09, "PBE0-D3(BJ)": 1.13, "r²SCAN-D4": 1.19, "B2GP-PLYP-D3(BJ)": 1.18, "CCSD(T)": 1.24}, "agreement": "They agree on its sign, and span 0.15 eV (14% of ωB97M-V's).", "of_which_eV": {"zero-point": -0.21, "spin–orbit": 0.01}, "dissociation_energy_of_PdCp(NH2)⁻_into_these_in_ωB97M-V_eV": 2.73}, {"dissociative attachment": "e⁻ + PdCp(NH2) → Pd(NH2) + Cp⁻", "eV": {"ωB97M-V": 0.32, "PBE0-D3(BJ)": 0.48, "r²SCAN-D4": 0.74, "B2GP-PLYP-D3(BJ)": 0.77, "CCSD(T)": 0.8}, "agreement": "They agree on its sign, and span 0.48 eV (150% of ωB97M-V's).", "of_which_eV": {"zero-point": -0.19, "spin–orbit": -0.01}, "dissociation_energy_of_PdCp(NH2)⁻_into_these_in_ωB97M-V_eV": 1.97}, {"ion pair": "e⁻ + PdCp(NH2) → Pd(NH2)⁺ + Cp⁻ + e⁻", "eV": {"ωB97M-V": 8.07, "PBE0-D3(BJ)": 8.22, "r²SCAN-D4": 8.55, "B2GP-PLYP-D3(BJ)": 8.57, "CCSD(T)": 8.64}, "agreement": "They agree on its sign, and span 0.57 eV (7% of ωB97M-V's).", "of_which_eV": {"zero-point": -0.2, "spin–orbit": -0.01}}]}, {"parts": [{"species": "PdCp", "name": "(cyclopentadienyl)palladium", "spins": {"PdCp": "doublet", "PdCp⁺": "triplet", "PdCp⁻": "singlet"}, "in_ωB97M-V_eV": {"adiabatic ionisation energy": 6.98, "adiabatic electron affinity, to PdCp⁻ (rearranged)": 1.21}, "notes": ["PdCp⁻ has 2 stretched or broken Pd–C bonds (3.37 Å).", "In the search's def2-SVP, the lowest form with the neutral's bonds is a singlet 0.2 eV higher, which may not be a minimum."]}, {"species": "NH2", "name": "amino radical", "spins": {"NH2": "doublet", "NH2⁺": "triplet", "NH2⁻": "singlet"}, "in_ωB97M-V_eV": {"adiabatic ionisation energy": 11.11, "adiabatic electron affinity": 0.67}}], "thresholds": [{"bond dissociation energy at 0 K": "PdCp(NH2) → PdCp + NH2", "eV": {"ωB97M-V": 2.07, "PBE0-D3(BJ)": 2.24, "r²SCAN-D4": 2.48, "B2GP-PLYP-D3(BJ)": 2.45, "CCSD(T)": 2.49}, "agreement": "They agree on its sign, and span 0.42 eV (20% of ωB97M-V's).", "of_which_eV": {"zero-point": -0.26, "spin–orbit": -0.01}}, {"dissociative ionisation": "e⁻ + PdCp(NH2) → PdCp⁺ + NH2 + 2 e⁻", "eV": {"ωB97M-V": 9.05, "PBE0-D3(BJ)": 9.06, "r²SCAN-D4": 9.19, "B2GP-PLYP-D3(BJ)": 9.21, "CCSD(T)": 9.42}, "agreement": "They agree on its sign, and span 0.37 eV (4% of ωB97M-V's).", "of_which_eV": {"zero-point": -0.18, "spin–orbit": 0.0}, "dissociation_energy_of_PdCp(NH2)⁺_into_these_in_ωB97M-V_eV": 1.91}, {"dissociative ionisation": "e⁻ + PdCp(NH2) → PdCp + NH2⁺ + 2 e⁻", "eV": {"ωB97M-V": 13.18, "PBE0-D3(BJ)": 13.33, "r²SCAN-D4": 13.56, "B2GP-PLYP-D3(BJ)": 13.53, "CCSD(T)": 13.62}, "agreement": "They agree on its sign, and span 0.44 eV (3% of ωB97M-V's).", "of_which_eV": {"zero-point": -0.32, "spin–orbit": -0.01}, "dissociation_energy_of_PdCp(NH2)⁺_into_these_in_ωB97M-V_eV": 6.04}, {"dissociative attachment": "e⁻ + PdCp(NH2) → PdCp⁻ (rearranged) + NH2", "eV": {"ωB97M-V": 0.86, "PBE0-D3(BJ)": 0.94, "r²SCAN-D4": 1.12, "B2GP-PLYP-D3(BJ)": 0.93, "CCSD(T)": 1.12}, "agreement": "They agree on its sign, and span 0.26 eV (30% of ωB97M-V's).", "of_which_eV": {"zero-point": -0.27, "spin–orbit": 0.02}, "dissociation_energy_of_PdCp(NH2)⁻_into_these_in_ωB97M-V_eV": 2.51}, {"dissociative attachment": "e⁻ + PdCp(NH2) → PdCp + NH2⁻", "eV": {"ωB97M-V": 1.4, "PBE0-D3(BJ)": 1.7, "r²SCAN-D4": 1.95, "B2GP-PLYP-D3(BJ)": 1.8, "CCSD(T)": 1.77}, "agreement": "They agree on its sign, and span 0.55 eV (39% of ωB97M-V's).", "of_which_eV": {"zero-point": -0.27, "spin–orbit": -0.01}, "dissociation_energy_of_PdCp(NH2)⁻_into_these_in_ωB97M-V_eV": 3.05}, {"ion pair": "e⁻ + PdCp(NH2) → PdCp⁺ + NH2⁻ + e⁻", "eV": {"ωB97M-V": 8.38, "PBE0-D3(BJ)": 8.52, "r²SCAN-D4": 8.66, "B2GP-PLYP-D3(BJ)": 8.56, "CCSD(T)": 8.7}, "agreement": "They agree on its sign, and span 0.32 eV (4% of ωB97M-V's).", "of_which_eV": {"zero-point": -0.19, "spin–orbit": 0.0}}]}], "notes": ["In ωB97M-V the lowest dissociative ionisation here is e⁻ + PdCp(NH2) → PdCp⁺ + NH2 + 2 e⁻, at 9.05 eV. It's the lowest in the other methods too.", "In ωB97M-V the lowest dissociative attachment here is e⁻ + PdCp(NH2) → Pd(NH2) + Cp⁻, at 0.32 eV. It's the lowest in the other methods too."]}, "structures": [{"species": "PdCp(NH2)", "spin": "singlet", "spins_relaxed": ["singlet", "triplet"], "electronic_energies_of_other_low_spins_over_this_one_eV": {"triplet": {"ωB97M-V": 0.15, "PBE0-D3(BJ)": 0.08, "r²SCAN-D4": 0.08, "B2GP-PLYP-D3(BJ)": 0.3}}, "in_ωB97X-D3(BJ)": {"parts": [{"part": "Pd", "count": 1, "Hirshfeld_charge_e": 0.54}, {"part": "Cp", "count": 1, "distances_Å": {"Pd–C": [2.125, 2.204, 2.327, 2.533, 2.624]}, "Hirshfeld_charge_e": -0.26}, {"part": "NH2", "count": 1, "distances_Å": {"Pd–N": 1.909}, "Hirshfeld_charge_e": -0.28}], "angles_degrees": {"Cp–Pd–N": [148]}, "zero_point_energy_eV": 2.982, "atoms_Å": "Pd 0.000 0.000 0.000; C -0.429 1.449 -1.604; C 0.960 1.582 -1.411; C 1.633 0.425 -2.010; C 0.673 -0.477 -2.395; C -0.640 0.089 -2.024; H -1.197 2.188 -1.378; H 1.466 2.475 -1.041; H 2.713 0.287 -2.061; H 0.830 -1.467 -2.824; H -1.603 -0.346 -2.297; N -0.777 -1.336 1.121; H -0.692 -2.314 0.862; H -1.730 -1.204 1.442"}}, {"species": "PdCp(NH2)⁺", "spin": "doublet", "⟨S²⟩_in_ωB97M-V": 0.83, "spins_relaxed": ["doublet", "quartet"], "electronic_energies_of_other_low_spins_over_this_one_eV": {"quartet": {"ωB97M-V": 0.43, "PBE0-D3(BJ)": 0.45, "r²SCAN-D4": 0.47, "B2GP-PLYP-D3(BJ)": 0.51}}, "starts_relaxed": {"by the learned potential": 52, "by DFT": 4}, "in_ωB97X-D3(BJ)": {"parts": [{"part": "Pd", "count": 1, "Hirshfeld_charge_e": 0.74, "Hirshfeld_spin": 0.34}, {"part": "Cp", "count": 1, "distances_Å": {"Pd–C": [2.124, 2.243, 2.26, 2.335, 2.372]}, "Hirshfeld_charge_e": 0.24, "Hirshfeld_spin": 0.09}, {"part": "NH2", "count": 1, "distances_Å": {"Pd–N": 1.911}, "Hirshfeld_charge_e": 0.02, "Hirshfeld_spin": 0.57}], "angles_degrees": {"Cp–Pd–N": [141]}, "zero_point_energy_eV": 2.961, "atoms_Å": "Pd 0.000 0.000 0.000; C 1.079 -1.900 -0.503; C 0.974 -1.147 -1.687; C -0.431 -1.055 -2.081; C -1.198 -1.672 -1.104; C -0.270 -2.106 -0.044; H 1.992 -2.192 0.016; H 1.810 -0.745 -2.262; H -0.799 -0.556 -2.979; H -2.284 -1.765 -1.073; H -0.558 -2.639 0.864; N -0.711 0.659 1.647; H -1.373 0.196 2.262; H -0.271 1.437 2.135"}}, {"species": "PdCp(NH2)⁻", "spin": "doublet", "⟨S²⟩_in_ωB97M-V": 0.76, "spins_relaxed": ["doublet", "quartet"], "starts_relaxed": {"by the learned potential": 28, "by DFT": 4}, "in_ωB97X-D3(BJ)": {"parts": [{"part": "Pd", "count": 1, "Hirshfeld_charge_e": 0.37, "Hirshfeld_spin": 0.69}, {"part": "Cp", "count": 1, "distances_Å": {"Pd–C": [2.239, 2.4, 2.632, 2.922, 3.04]}, "Hirshfeld_charge_e": -0.87, "Hirshfeld_spin": 0.14}, {"part": "NH2", "count": 1, "distances_Å": {"Pd–N": 1.99}, "Hirshfeld_charge_e": -0.51, "Hirshfeld_spin": 0.17}], "angles_degrees": {"Cp–Pd–N": [157]}, "zero_point_energy_eV": 2.874, "atoms_Å": "Pd 0.000 0.000 0.000; C 0.313 1.848 -1.500; C 1.721 1.983 -1.283; C 2.354 0.818 -1.740; C 1.359 -0.063 -2.253; C 0.096 0.594 -2.157; H -0.435 2.630 -1.349; H 2.206 2.828 -0.787; H 3.420 0.588 -1.649; H 1.533 -1.047 -2.697; H -0.843 0.254 -2.602; N -0.241 -1.105 1.637; H 0.554 -1.532 2.101; H -1.009 -1.763 1.704"}}], "notes_on_the_results": {"doubts": ["ωB97M-V is 0.60 eV from CCSD(T) for e⁻ + PdCp(NH2) → Pd(NH2)⁺ + Cp + 2 e⁻ (and over 0.35 eV for 8 more thresholds), so the main value is unsure.", "CCSD(T) is unsure, since its triples move it by 0.75 eV for e⁻ + PdCp(NH2) → Pd(NH2)⁺ + Cp + 2 e⁻ (and over 0.6 eV for 1 more threshold).", "In the reference determinant of CCSD(T), PdCp(NH2)⁺ is a mixture of spins (⟨S²⟩ is 0.94, against 0.75 for a pure doublet), which makes CCSD(T) and B2GP-PLYP-D3(BJ) less sure.", "PdCp keeps 1 imaginary mode, of up to 122i cm⁻¹, which pushing the atoms that way didn't remove.", "In the reference determinant of CCSD(T), PdCp(NH2)⁺ at the neutral's structure is a mixture of spins (⟨S²⟩ is 1.12, against 0.75 for a pure doublet), which makes CCSD(T) less sure.", "In ωB97M-V, PdCp(NH2) at the anion's structure is a mixture of spins (⟨S²⟩ is 0.66, against 0.00 for a pure singlet), and no energy is corrected for that.", "The run of PdCp(NH2) at the anion's structure with spin–orbit coupling didn't converge in its own spin, so its values lack that shift."]}, "run_times": ["ωB97X-D3(BJ) relaxations of a neutral species, with its vibrations, and its single points in four functionals and with spin–orbit coupling, and its ions at that structure, its Hartree–Fock orbitals and its dipole in small fields, in PySCF, 2 runs (11 to 14 atoms): 1,047 to 1,752 s each on 8 vCPUs (AMD EPYC).", "CCSD(T) in a quadruple-zeta basis, in PySCF, 6 runs (14 atoms): 920 to 7,521 s each on 32 vCPUs (AMD EPYC, Intel Xeon).", "search over the ions' shapes, conformers and spins, with the learned potential OrbMol-v2, 5 runs (3 to 14 atoms): 16 to 107 s each on 4 vCPUs (AMD EPYC).", "ωB97X-D3(BJ) relaxations of a cation, with its vibrations, and its single points in four functionals and with spin–orbit coupling, in PySCF, 2 runs (11 to 14 atoms): 1,054 to 1,361 s each on 8 vCPUs (AMD EPYC).", "ωB97X-D3(BJ) relaxations of an anion, with its vibrations, and its single points in four functionals and with spin–orbit coupling, in PySCF, 2 runs (11 to 14 atoms): 1,357 to 1,539 s each on 8 vCPUs (AMD EPYC).", "search over shapes, conformers and spins, with the learned potential OrbMol-v2 (4 atoms): 14 s on 4 vCPUs (AMD EPYC).", "ωB97X-D3(BJ) relaxations of a neutral species, with its vibrations, and its single points in four functionals and with spin–orbit coupling, and its ions at that structure, its Hartree–Fock orbitals and its dipole in small fields, in PySCF, 3 runs (3 to 10 atoms): 36 to 519 s each on 4 vCPUs (AMD EPYC).", "CCSD(T) in a quadruple-zeta basis, in PySCF, 6 runs (4 to 10 atoms): 115 to 487 s each on 8 vCPUs (AMD EPYC, Intel Xeon).", "ωB97X-D3(BJ) relaxations of a cation, with its vibrations, and its single points in four functionals and with spin–orbit coupling, in PySCF, 3 runs (3 to 10 atoms): 22 to 537 s each on 4 vCPUs (AMD EPYC).", "ωB97X-D3(BJ) relaxations of an anion, with its vibrations, and its single points in four functionals and with spin–orbit coupling, in PySCF, 3 runs (3 to 10 atoms): 26 to 441 s each on 4 vCPUs (AMD EPYC).", "CCSD(T) in a quadruple-zeta basis, in PySCF, 6 runs (11 atoms): 374 to 2,999 s each on 16 vCPUs (AMD EPYC, Intel Xeon).", "CCSD(T) in a quadruple-zeta basis, in PySCF, 3 runs (3 atoms): 9 to 10 s each on 4 vCPUs (AMD EPYC).", "a repeat of two charges' ωB97M-V single points, for the orbital between them, in PySCF (14 atoms): 210 s on 8 vCPUs (AMD EPYC)."]}